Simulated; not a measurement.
{"formula": "Cu(BF4)2", "space_group": "C2/m", "property": "orbital make-up of the electronic states", "method": {"name": "r²SCAN+U+rVV10 (U = 3 eV on Cu), with Löwdin's projections of the states", "program": "our DFT code", "known_error": "In our tests on eleven compounds of Cr to Ni, VASP's U, which acts on other orbitals than our DFT code's, gave the d states 1 to 9 points more of the valence edge, in one made the lowest empty state another band's, and moved the d states' centre up by up to 0.4 eV and the anion's p down by up to 0.6 in the five where those were compared, while another choice of orbitals often changes a share by 10 to 60% of itself."}, "notes": ["Our DFT code projects the states on free atoms' orbitals, made orthogonal by Löwdin's method, and our own script averages over energy, so counts and shares are approximate.", "A shell's centre is the mean energy of the middle 80% of its filled states, over all its element's atoms, and its marks are the means around their 10% and 90% points. Its count includes its share of the bonds, so a formally empty shell has one too.", "What a shell has below the lowest energy that is counted, as in the 2s bands of N, O and F, is left out, so its count can be short.", "Energies are from the valence-band top, and states are counted down to −12 eV. A shell may have gaps between its marks, so its centre is a mean and needn't be a level. Weight in a distant band can pull a mark far out, and the centre too.", "The U lowers the filled states of the shell that it acts on and raises the empty ones, so these figures depend on its size.", "The shares of the highest filled and the lowest empty state are means over any states that are degenerate with them. Those within 0.3 eV can differ, since a flatter band nearby can outweigh that state.", "The rest of the states lies in shells that aren't named, such as most elements' outer s, or in no orbital, as between the atoms. Most metals' empty p shells aren't projected on, so their neighbours' counts and shares take in part of that weight.", "The remaining notes are on the crystal's structure and ground state.", "In our tests on five chlorides and bromides, the gap in r²SCAN with a U was up to 1.5 eV too narrow. We have tested no fluoride, whose gap may be several eV too narrow.", "r²SCAN+U+rVV10 can choose the wrong magnetic order, or give one to a crystal that really has none."], "caution": "The crystal's structure or ground state is in some doubt; see the notes after the results.", "values": {"filled_shells": {"Cu 3d": {"electrons_per_atom": 9.1, "centre_eV": -2.86, "lower_mark_eV": -5.1, "upper_mark_eV": -1.0}, "B 2p": {"electrons_per_atom": 0.8, "centre_eV": -4.99, "lower_mark_eV": -6.1, "upper_mark_eV": -2.9}, "F 2p": {"electrons_per_atom": 5.5, "centre_eV": -2.83, "lower_mark_eV": -5.9, "upper_mark_eV": -0.9}}, "shares_within_0.3_eV_of_the_valence_band_top_percent": {"F 2p": 58, "Cu 3d": 41, "the rest": 1}, "shares_within_0.3_eV_of_the_conduction_band_bottom_percent": {"Cu 3d": 82, "F 2p": 15, "the rest": 3}, "shares_of_the_highest_filled_state_percent": {"F 2p": 59, "Cu 3d": 40, "the rest": 1}, "shares_of_the_lowest_empty_state_percent": {"Cu 3d": 82, "F 2p": 14, "the rest": 3}}, "structure": {"cell": {"a": 9.395, "b": 5.882, "c": 4.593, "beta": 103.74}, "sites": [["Cu", "2a", 0, 0, 0], ["B", "4i", 0.1966, 0, 0.6627], ["F", "4i", 0.1615, 0, 0.3352], ["F", "4i", 0.343, 0, 0.7599], ["F", "8j", 0.1264, 0.189, 0.7567]], "relaxed_in": "r²SCAN+U+rVV10 (U = 3 eV on Cu)", "starting_structure": "a calculated one from the Alexandria database"}, "ground_state": {"method": "r²SCAN+U+rVV10", "program": "our DFT code", "energy_above_hull_meV_per_atom": 35, "magnetic_order": "antiferromagnetic", "kind_of_order_is_decided_in_this_method": false}, "notes_on_the_results": {"notes": ["The remaining notes are on the crystal's structure and ground state.", "The magnetic order is undecided, since the lowest states are too close to rank with confidence.", "The gap depends on the order: in r²SCAN+U+rVV10 and on the same k-points, another state, with a net moment of 1.0 μB per formula unit, has a gap that is 0.10 eV narrower.", "The electrons with a U may settle in several states, and this is the lowest that a search found in this cell."]}, "run_times": {"this_property": ["Our DFT code, r²SCAN+U+rVV10 single point with density of states (22 atoms, 80 k-points, 792-point k-mesh for the density of states, spin-polarised): 66 s on 16 vCPUs (AMD EPYC)."]}}